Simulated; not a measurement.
{"formula": "Eu2SiS4", "space_group": "P2_1", "property": "relaxed structure and formation energy", "method": {"name": "r²SCAN", "program": "dft", "known_error": "On compounds other than oxides and halides in our tests, it missed measured formation enthalpies by 0.06 eV per atom and volumes by 1.6% on average. Its competing phases and elements may have used any of our builds. Put on one zero, their energies agreed within 0.13 meV per atom in nine of ten, but about one magnetic run in fifty ended in another state."}, "notes": ["A learned potential took the relaxation's first steps, and DFT finished it. No distortion of lower symmetry was looked for, except any that an order of spins or orbitals brings, so the crystal may be unstable against one.", "The hull is built from a list of measured and predicted phases of these elements, in the same method. Most of those were relaxed by a learned potential and then loosely by DFT, which in a few left the potential's cell as it was.", "A label such as Eu1 counts that element's sites, in the structure's order.", "r²SCAN can make the volume of a compound of divalent Eu 5% too small.", "r²SCAN can choose the wrong magnetic order, or give one to a crystal that really has none."], "values": {"formation_energy_eV_per_atom": -1.775, "energy_above_hull_meV_per_atom": 0, "cohesive_energy_eV_per_atom": 4.75, "band_gap_eV": 0.36, "gap_is_direct": true, "least_direct_gap_eV": 0.36, "density_g_per_cm3": 4.58, "volume_Å3_per_atom": 23.82, "magnetic_order": "ferromagnetic", "kind_of_order_is_decided_in_this_method": true, "net_moment_μB_per_formula_unit": 14.0, "dimensions_of_bonding": 3, "is_polar": true, "nearest_neighbours_Å": {"Si–S": 2.12, "Eu–S": 2.92}, "neighbours": {"Eu1": "9 S (7 at 2.92 to 3.19 and 2 at 3.82 to 3.86 Å) and 3 Si (1 at 3.46, 1 at 3.48 and 1 at 3.76 Å)", "Eu2": "8 S (7 at 2.98 to 3.14 and 1 at 3.80 Å) and 2 Si at 3.65 and 3.69 Å [1 more S at 4.30 Å]", "Si": "4 S (2 at 2.12 and 2 at 2.13 Å) [SiS₄ tetrahedron, angles 102 to 115°]", "S1 and S2": "1 Si at 2.12 to 2.13 Å and 4 Eu at 2.97 to 3.07 Å", "S3": "1 Si at 2.12 Å and 5 Eu (3 at 3.00 to 3.19 and 2 at 3.82 to 3.86 Å)", "S4": "1 Si at 2.13 Å and 4 Eu (3 at 2.92 to 3.14 and 1 at 3.80 Å)"}, "shortest_distances_of_other_pairs_Å": {"Eu–Eu": 4.0}, "lowest_mixture_of_other_formulas": [{"formula": "Eu3Si2S8", "space_group": "R-3c", "share_of_atoms": 0.743, "formation_energy_eV_per_atom": -1.578, "structure_is_by_analogy": true}, {"formula": "EuS", "space_group": "Fm-3m", "share_of_atoms": 0.229, "formation_energy_eV_per_atom": -2.456, "structure_is_from": "the Materials Project"}, {"formula": "Si", "share_of_atoms": 0.029}], "energy_above_that_mixture_meV_per_atom": -41}, "measured": ["Measured at an unlisted temperature, in space group P2_1/m: a = 6.517 Å, b = 6.595 Å, c = 8.219 Å and β = 108.44° (Hartenbach and Schleid, Zeitschrift für anorganische und allgemeine Chemie 628, 1327, 2002; COD 1531335). The relaxed volume is 0.5% smaller. The relaxed crystal is less symmetric than the measured one: its cell's shape differs by strains of up to 1.8%, and its atoms are displaced by up to 0.23 Å.", "Measured on Eu2SiS4 (monoclinic, P21/m): density 4.563 g/cm³ (100 K, calculated from X-ray cell).", "Measured on Eu2SiS4 (monoclinic, P21/m): density 4.561 g/cm³ (single crystal, calculated from X-ray cell).", "Measured on Eu2SiS4 (P21/m): volume 23.93 Å³/atom (100 K, diffraction)."], "structure": {"cell": {"a": 6.527, "b": 6.669, "c": 8.061, "beta": 108.1}, "sites": [["Eu", "2a", 0.2145, -0.0051, 0.0491], ["Eu", "2a", 0.2698, 0, 0.5689], ["Si", "2a", 0.2257, 0.4685, 0.7993], ["S", "2a", 0.0067, 0.7343, 0.2658], ["S", "2a", 0.0282, 0.7286, 0.7448], ["S", "2a", 0.3961, 0.4415, 0.0687], ["S", "2a", 0.4209, 0.4487, 0.6324]], "relaxed_in": "r²SCAN", "before_relaxation": {"source": "a calculated one from the Open Quantum Materials Database", "space_group": "P2_1", "cell": {"a": 6.485, "b": 6.638, "c": 7.955, "beta": 108}, "sites": [["Eu", "2a", 0.2151, 0, 0.05], ["Eu", "2a", 0.2619, 0.007, 0.5662], ["Si", "2a", 0.2293, 0.4692, 0.8012], ["S", "2a", 0.0095, 0.7361, 0.2653], ["S", "2a", 0.0312, 0.7331, 0.7466], ["S", "2a", 0.4029, 0.4374, 0.0738], ["S", "2a", 0.4237, 0.4452, 0.6297]]}}, "notes_on_the_results": {"notes": ["Through its 9 S, Eu1 shares faces with 4 Eu and 1 Si, edges with 4 Eu and 3 Si, and corners with 9 Eu. Through its 8 S, Eu2 shares faces with 2 Eu, edges with 6 Eu and 3 Si, and corners with 7 Eu and 2 Si. Through its 4 S, Si shares a face with 1 Eu, edges with 6 Eu, and corners with 2 Eu.", "The formation energy is relative to distorted bcc Eu (antiferromagnetic in r²SCAN), diamond Si and orthorhombic S₈.", "Another structure of this formula, a measured one (COD 1531335) in space group P2_1/m, lies 2 meV per atom above the crystal, which counts as a tie, and has nearly the same volume.", "The relaxed crystal is itself among the listed phases, one built by analogy with a form of Eu₂GeS₄.", "The band gap is direct, at the zone-boundary point k = (0.5, 0, 0). Both edges of the gap belong to the majority spin. The valence bands are as high at the zone-boundary point k = (0.5, 0, −0.5), to within 0.01 eV. r²SCAN puts europium's filled 4f states too high, so the real gap may be much wider than r²SCAN's. Here k is in the reciprocal axes of the conventional cell."]}, "run_times": {"relaxation_and_ground_state": ["The learned potential PET-OMat, first guess at the structure, which DFT may not use (14 atoms): 15 s on 4 vCPUs (Intel Xeon).", "r²SCAN single point, 5 runs (14 atoms, spin-polarised): from 30 s (36 k-points, light settings) to 42 s (30 k-points) on 4 vCPUs (Intel Xeon), summing to 3.0 min.", "r²SCAN single point, 20 runs (spin-polarised): from 6 s (14 atoms, 36 k-points, light settings) to 51 s (28 atoms, 72 k-points) on 16 vCPUs, summing to 7.5 min.", "r²SCAN relaxation (14 atoms, 60 k-points, spin-polarised, 6 steps): 54 s on 16 vCPUs (Intel Xeon).", "r²SCAN single point with band energies, 3 runs (14 atoms, 144 k-points, spin-polarised): from 47 s (bands at 22 k-points) to 97 s (bands at 49 k-points) on 16 vCPUs (Intel Xeon), summing to 3.8 min.", "Together these used 3.5 vCPU-hours."]}}